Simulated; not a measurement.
{"series": "infrared bands: on several surfaces: SiHCl₃ binds at X–H and loses Cl as HCl", "what_changes": "the surface", "about": "These values are gathered from the members' own records, and the series may have further members that aren't given here. A pair of members is compared in the methods that have both. The methods disagree on it if two put it in opposite orders, each by more than any stated margin, and it's otherwise too close to tell if one is within that margin. Signs are counted likewise. A percentage is null where the mean size is within the margin. Agreement between methods doesn't show that they're right.", "quantities": [{"quantity": "the harmonic wavenumber of the mean M–H stretch of MH, after the step, in cm⁻¹", "methods_and_checks": ["Plane-wave PAW DFT on slabs in VASP 6.6.1, with each method's force constants at its own minimum, for the atoms around the named group alone. In the quantity's name, M stands for an added group's central atom, A for one of the face's own atoms other than C, N, O or a chalcogen, and Hal for a halogen. A mean is over r²SCAN+rVV10's modes of that motion, by our code's assignment, whatever their phase or intensity, so neither it nor a highest mode need be where a member's band peaks. The other methods' modes are matched to those. Anharmonicity, which these values lack, lowers a stretch of H by about 4%, or more if it's hydrogen-bonded. Against 27 measured bands of groups on oxides and nitrides, mostly as powders or films, r²SCAN+rVV10's wavenumbers (with anharmonicity for stretches of H, and otherwise harmonic) are a median 1.5% off, or 27 cm⁻¹, with 11 too high. 25 are within 6%, and the worst is 9% off. Of 24 differences of 20 cm⁻¹ or more between like bands, 19 have the right sign, and their median error is 60%. 2 more measured bands couldn't be matched with a calculated one. 1 hadn't finished, and couldn't turn the verdict. That missed our marks, which were a median of 2.5%, nine in ten within 6%, four signs in five, and differences to 50%."], "members": [{"member": "amorphous SiO₂ with 4.1 OH per nm²", "note": "Here it's the mean Si–H stretch of SiH on two Cl and O.", "r²SCAN+rVV10": 2324.0, "rev-vdW-DF2": 2254.0, "PBEsol": 2247.0}, {"member": "β-Si₃N₄(0001) with 6.0 NH₂ and 6.0 NH per nm²", "note": "Here it's the mean Si–H stretch of SiH on two Cl and N.", "r²SCAN+rVV10": 2272.0, "rev-vdW-DF2": 2200.0, "PBEsol": 2186.0}], "agreement": {"margin": 10.0, "all methods": {"on_each_member's_sign": {"agree": 2, "disagree": 0}, "on_each_pair's_order": {"agree": 1, "disagree": 0}}, "rev-vdW-DF2 against r²SCAN+rVV10": {"on_each_member's_sign": {"agree": 2, "disagree": 0}, "on_each_pair's_order": {"agree": 1, "disagree": 0}, "mean_difference": -71.0, "mean_absolute_difference_as_percent_of_the_mean_size": 3.1, "mean_absolute_difference_in_changes_between_members_as_percent_of_their_mean_size": 3.8}, "PBEsol against r²SCAN+rVV10": {"on_each_member's_sign": {"agree": 2, "disagree": 0}, "on_each_pair's_order": {"agree": 1, "disagree": 0}, "mean_difference": -81.5, "mean_absolute_difference_as_percent_of_the_mean_size": 3.5, "mean_absolute_difference_in_changes_between_members_as_percent_of_their_mean_size": 17.3}}}, {"quantity": "the harmonic wavenumber of the highest heavy-atom stretch of Hal on M, after the step, in cm⁻¹", "methods_and_checks": ["Plane-wave PAW DFT on slabs in VASP 6.6.1, with each method's force constants at its own minimum, for the atoms around the named group alone. In the quantity's name, M stands for an added group's central atom, A for one of the face's own atoms other than C, N, O or a chalcogen, and Hal for a halogen. A mean is over r²SCAN+rVV10's modes of that motion, by our code's assignment, whatever their phase or intensity, so neither it nor a highest mode need be where a member's band peaks. The other methods' modes are matched to those. Anharmonicity, which these values lack, lowers a stretch of H by about 4%, or more if it's hydrogen-bonded. Against 27 measured bands of groups on oxides and nitrides, mostly as powders or films, r²SCAN+rVV10's wavenumbers (with anharmonicity for stretches of H, and otherwise harmonic) are a median 1.5% off, or 27 cm⁻¹, with 11 too high. 25 are within 6%, and the worst is 9% off. Of 24 differences of 20 cm⁻¹ or more between like bands, 19 have the right sign, and their median error is 60%. 2 more measured bands couldn't be matched with a calculated one. 1 hadn't finished, and couldn't turn the verdict. That missed our marks, which were a median of 2.5%, nine in ten within 6%, four signs in five, and differences to 50%."], "members": [{"member": "amorphous SiO₂ with 4.1 OH per nm²", "note": "Here it's the highest heavy-atom stretch of Cl on Si.", "r²SCAN+rVV10": 579.0, "rev-vdW-DF2": 557.0, "PBEsol": 570.0}, {"member": "β-Si₃N₄(0001) with 6.0 NH₂ and 6.0 NH per nm²", "note": "Here it's the highest heavy-atom stretch of Cl on Si.", "r²SCAN+rVV10": 547.0, "rev-vdW-DF2": 529.0, "PBEsol": 537.0}], "agreement": {"margin": 10.0, "all methods": {"on_each_member's_sign": {"agree": 2, "disagree": 0}, "on_each_pair's_order": {"agree": 1, "disagree": 0}}, "rev-vdW-DF2 against r²SCAN+rVV10": {"on_each_member's_sign": {"agree": 2, "disagree": 0}, "on_each_pair's_order": {"agree": 1, "disagree": 0}, "mean_difference": -20.0, "mean_absolute_difference_as_percent_of_the_mean_size": 3.6, "mean_absolute_difference_in_changes_between_members_as_percent_of_their_mean_size": 12.5}, "PBEsol against r²SCAN+rVV10": {"on_each_member's_sign": {"agree": 2, "disagree": 0}, "on_each_pair's_order": {"agree": 1, "disagree": 0}, "mean_difference": -9.5, "mean_absolute_difference_as_percent_of_the_mean_size": 1.7, "mean_absolute_difference_in_changes_between_members_as_percent_of_their_mean_size": 3.1}}}]}